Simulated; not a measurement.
{"material": "amorphous SiO₂/largely crystalline HfO₂ with an oxide layer of 50% Ce and 50% Ga", "family": "dipole layers between amorphous silica and largely crystalline hafnia", "design": {"dopant": "Ce", "codopant": "Ga", "share": 50}, "added_cations_1e14_per_cm2": {"Ce": 3.63, "Ga": 3.63}, "method": "Learned potentials made this structure. NEP89 quenched the two films, and PET-MAD relaxed them, and then, with every mass set to 25 u, melted the middle of the stack at 5000 K, held it at 3200 K for 4.5 ps, cooled it to 1400 K in 9 ps and then to 100 K, and relaxed it. r²SCAN at 500 eV (PAW, Γ point, dipole correction) then relaxed it for up to 12 steps, towards 0.12 eV/Å. Atoms tagged 0 stayed where the potentials put them, and those tagged 2 moved as one body. The undoped stacks' and crystalline oxides' values were calculated beforehand in the DFT code, with the same PAW files. A threshold shift is the vacuum step of a blank, which is the same stack with a layer of HfO₂, less this stack's.", "check_against_measurements": "This method missed its check: for six elements, differences between mean shifts were 0.32 V off, where 0.25 was allowed and predicting no change gives 0.44. That supports a large change's direction, and not its size. The other quantities are unchecked. No measured shift was compared for Ce. No measured shift was compared for Ga.", "limits": "There is no silicon channel, gate metal or fixed charge, and the layer was put at the interface by hand. The potentials have no explicit long-range electrostatics. PET-MAD's energies favour large dipoles more than r²SCAN's do, so it probably exaggerates differences between layers. The slab's free faces can set its gap. The melt's height is fixed by an assumed volume for each oxide, which the added thickness mostly repeats.", "note": "This is one small glass. Its step scatters from glass to glass by 0.6 to 1.2 V, depending on the layer, so only the mean of many is a prediction. A state's shares are as the DFT code divides it among the atoms, and another division would give other shares.", "zero_of_the_shifts": "The blank only adds HfO₂ to HfO₂, which should shift nothing, yet its vacuum step lies 0.26 ± 0.05 V from that of the stack with no layer, for an unknown cause. So the zero of these shifts is unsure by about that much, and those from the blank were mostly more negative than the measured ones. This layer's mean shift is negative from the blank and positive from the stack with no layer, so the calculation doesn't show which way it moves a threshold.", "threshold_shift_of_all_cells_V": {"mean": -0.253, "standard_error": 0.059, "cells": 126, "mean_from_the_stack_with_no_layer": 0.024}, "r2SCAN": {"vacuum_step_hafnia_less_silica_eV": -1.589, "slab_gap_eV": 1.486, "highest_filled_state_shares": {"Si": 0.0, "O": 0.95, "Hf": 0.04, "Ga": 0.0, "Ce": 0.0}, "lowest_empty_state_shares": {"Si": 0.0, "O": 0.04, "Hf": 0.0, "Ga": 0.0, "Ce": 0.96}, "threshold_shift_V": -0.195, "largest_force_left_eV_per_angstrom": 0.09, "dopants": {"Ce": {"effective_coordination_number": 4.96, "oxygen_bond_angstrom": 2.234, "share_of_its_oxygens_on_Si": 0.27, "share_of_its_oxygens_on_Hf": 0.68}, "Ga": {"effective_coordination_number": 4.16, "oxygen_bond_angstrom": 1.861, "share_of_its_oxygens_on_Si": 0.35, "share_of_its_oxygens_on_Hf": 0.59}}, "Si_O_Si_bridges": 43, "oxygens_on_one_Si": 10, "O_O_bonds": 0}, "structure_from_the_learned_potentials": {"cell_angstrom": [10.5, 10.5, 29.0], "elements": "Si Si Si O O Si O Si O O O O O Si O Si O Si O O O Si O O Si O O O O O Si Si Si O Si Si O Si O O O O Si O Si O O O O O Si Si O O O Si Si O O O Si O O Si O O O O O O O O O O Hf O Hf Hf Hf O O Hf O O O O O O Hf Hf O Hf Hf O O Hf Hf O O Hf Hf Hf O O O Hf O Hf O Hf Hf O O O O O Hf O O Hf O O O O O O O O O O Hf O O O O O Hf O O Hf O O O Hf O O O Ga O Ce O O Ce O O Ga O O Ce Ga O O O Ce Ga O", "tags": "0111111110000101010111011111001000110011111001111100000000010000100101112111222211211221122121221212212121112212111211221111212112112221212222211111111111111111111111", "positions_angstrom": [[6.223, 4.49, 6.477], [6.152, 4.47, 9.584], [8.388, 2.559, 10.667], [4.3, 2.72, 12.347], [0.205, 5.639, 11.825], [1.432, 5.574, 10.775], [0.93, 4.92, 9.384], [0.124, 6.125, 13.38], [1.604, 6.374, 13.976], [4.187, 0.811, 5.826], [7.568, 8.087, 5.928], [6.368, 3.982, 8.005], [7.666, 4.291, 5.729], [5.124, 5.209, 14.531], [9.73, 7.758, 7.409], [4.35, 1.152, 11.963], [4.166, 2.169, 8.02], [6.921, 10.215, 13.178], [9.373, 4.705, 7.663], [8.933, 2.515, 12.158], [0.343, 0.296, 13.255], [1.794, 10.155, 12.892], [4.89, 8.663, 6.281], [8.265, 4.133, 16.576], [8.969, 8.197, 11.891], [6.168, 6.066, 9.9], [7.949, 7.266, 11.032], [6.484, 9.175, 10.334], [3.679, 10.112, 8.12], [10.27, 10.38, 7.137], [7.251, 10.311, 9.389], [9.988, 9.17, 8.15], [6.169, 7.696, 6.737], [6.127, 0.39, 8.302], [6.774, 7.573, 9.92], [4.091, 4.206, 11.754], [9.416, 6.224, 5.38], [9.2, 7.764, 5.874], [9.606, 3.052, 9.75], [2.576, 4.678, 11.462], [3.098, 0.607, 12.813], [10.134, 8.457, 10.825], [1.168, 8.538, 10.326], [8.571, 9.499, 8.828], [10.389, 3.931, 8.676], [6.315, 9.08, 14.115], [7.809, 1.097, 10.197], [7.231, 3.675, 10.477], [1.904, 7.093, 10.4], [5.743, 0.463, 12.38], [9.216, 4.729, 6.033], [3.746, 9.859, 6.5], [6.428, 7.874, 8.36], [5.076, 3.48, 5.871], [2.205, 9.547, 5.959], [0.645, 10.102, 5.804], [0.906, 2.618, 6.134], [0.977, 9.071, 8.771], [0.717, 1.18, 5.332], [4.721, 4.129, 10.256], [3.995, 2.358, 6.4], [5.842, 6.102, 6.439], [2.51, 2.918, 6.008], [4.596, 0.791, 8.783], [4.29, 0.937, 10.349], [0.59, 2.769, 7.754], [10.373, 3.712, 5.457], [1.863, 9.536, 11.369], [10.183, 8.895, 5.108], [9.695, 5.149, 14.23], [7.679, 0.87, 14.032], [4.658, 5.166, 12.956], [9.79, 4.616, 22.069], [6.387, 5.994, 18.208], [6.292, 8.308, 15.908], [7.988, 6.003, 20.232], [1.041, 0.481, 22.362], [6.29, 8.39, 23.459], [2.786, 3.143, 23.462], [6.29, 9.864, 22.07], [1.26, 3.293, 20.003], [9.982, 2.168, 19.756], [6.289, 1.891, 21.877], [2.613, 8.539, 18.06], [4.599, 0.711, 20.15], [4.538, 1.847, 23.835], [1.039, 1.852, 23.835], [4.58, 3.244, 19.995], [6.301, 2.035, 19.724], [9.789, 3.145, 23.462], [2.791, 9.866, 22.076], [9.755, 7.317, 19.773], [6.286, 3.142, 23.461], [8.007, 8.504, 19.987], [1.04, 7.1, 23.835], [9.792, 8.394, 23.464], [4.437, 9.807, 18.289], [2.79, 1.894, 21.876], [9.729, 8.718, 18.146], [4.539, 0.48, 22.361], [4.537, 5.728, 22.355], [8.013, 9.944, 18.526], [6.292, 7.14, 21.873], [4.506, 6.021, 20.165], [8.035, 1.847, 23.833], [1.04, 9.866, 18.507], [5.085, 6.751, 15.117], [2.913, 2.042, 19.715], [8.04, 7.097, 23.828], [1.039, 5.733, 22.359], [6.272, 7.349, 19.756], [1.035, 4.294, 23.888], [9.815, 5.782, 18.408], [6.305, 0.709, 18.148], [2.768, 0.56, 18.282], [4.538, 4.288, 23.883], [8.017, 4.754, 18.456], [1.004, 6.002, 20.281], [9.795, 1.896, 21.878], [2.79, 8.392, 23.462], [4.474, 8.478, 19.803], [9.449, 2.113, 15.191], [6.353, 8.64, 18.08], [7.999, 0.731, 20.203], [8.038, 4.289, 23.884], [0.99, 8.471, 20.003], [9.792, 9.866, 22.075], [9.731, 0.844, 18.242], [1.032, 0.712, 20.173], [6.288, 4.614, 22.07], [2.691, 7.267, 19.722], [7.919, 9.79, 16.378], [4.541, 7.095, 23.828], [2.788, 7.143, 21.875], [9.8, 7.146, 21.876], [0.055, 3.249, 17.916], [8.038, 5.728, 22.357], [6.332, 3.334, 18.064], [2.786, 4.616, 22.073], [8.039, 0.478, 22.362], [4.542, 9.537, 23.886], [8.038, 9.538, 23.887], [1.042, 9.542, 23.892], [0.369, 1.852, 16.46], [0.685, 10.311, 16.465], [6.599, 4.521, 14.651], [5.123, 1.873, 15.675], [3.531, 2.751, 15.947], [8.206, 9.55, 12.371], [7.062, 2.202, 15.978], [4.47, 9.12, 16.363], [4.099, 4.499, 15.612], [2.674, 7.63, 15.463], [0.702, 7.482, 16.195], [2.495, 5.752, 18.255], [0.938, 4.756, 18.772], [1.909, 2.316, 15.413], [8.228, 3.24, 19.757], [4.511, 4.68, 18.293], [9.42, 1.428, 13.467], [9.692, 7.568, 13.243], [3.206, 3.031, 17.827], [7.986, 7.102, 15.746], [9.738, 8.751, 15.678], [8.203, 5.349, 15.195], [2.084, 9.074, 14.076]]}, "structure_after_r2SCAN": {"cell_angstrom": [10.5, 10.5, 29.0], "elements": "Si Si Si O O Si O Si O O O O O Si O Si O Si O O O Si O O Si O O O O O Si Si Si O Si Si O Si O O O O Si O Si O O O O O Si Si O O O Si Si O O O Si O O Si O O O O O O O O O O Hf O Hf Hf Hf O O Hf O O O O O O Hf Hf O Hf Hf O O Hf Hf O O Hf Hf Hf O O O Hf O Hf O Hf Hf O O O O O Hf O O Hf O O O O O O O O O O Hf O O O O O Hf O O Hf O O O Hf O O O Ga O Ce O O Ce O O Ga O O Ce Ga O O O Ce Ga O", "tags": "0111111110000101010111011111001000110011111001111100000000010000100101112111222211211221122121221212212121112212111211221111212112112221212222211111111111111111111111", "positions_angstrom": [[6.223, 4.49, 6.477], [6.144, 4.467, 9.57], [8.369, 2.558, 10.658], [4.361, 2.698, 12.313], [0.178, 5.585, 11.688], [1.458, 5.541, 10.7], [0.983, 4.914, 9.297], [0.13, 6.014, 13.252], [1.623, 6.299, 13.796], [4.187, 0.811, 5.826], [7.568, 8.087, 5.928], [6.368, 3.982, 8.005], [7.666, 4.291, 5.729], [5.133, 5.051, 14.395], [9.73, 7.758, 7.409], [4.333, 1.123, 11.944], [4.166, 2.169, 8.02], [6.878, 10.071, 13.089], [9.373, 4.705, 7.663], [8.884, 2.478, 12.162], [0.321, 0.181, 13.122], [1.809, 10.117, 12.801], [4.89, 8.663, 6.281], [8.262, 3.897, 16.373], [9.003, 8.145, 11.832], [6.152, 6.059, 9.912], [8.012, 7.234, 10.934], [6.494, 9.154, 10.337], [3.679, 10.112, 8.12], [10.27, 10.38, 7.137], [7.247, 10.303, 9.383], [9.988, 9.17, 8.15], [6.169, 7.696, 6.737], [6.127, 0.39, 8.302], [6.778, 7.557, 9.901], [4.08, 4.158, 11.675], [9.416, 6.224, 5.38], [9.2, 7.764, 5.874], [9.604, 3.084, 9.775], [2.554, 4.606, 11.416], [3.049, 0.652, 12.791], [10.211, 8.46, 10.851], [1.224, 8.514, 10.292], [8.571, 9.499, 8.828], [10.389, 3.931, 8.676], [6.337, 8.854, 13.959], [7.8, 1.091, 10.195], [7.204, 3.665, 10.482], [1.946, 7.062, 10.368], [5.668, 0.328, 12.357], [9.216, 4.729, 6.033], [3.746, 9.859, 6.5], [6.428, 7.874, 8.36], [5.076, 3.48, 5.871], [2.205, 9.547, 5.959], [0.645, 10.102, 5.804], [0.906, 2.618, 6.134], [0.977, 9.071, 8.771], [0.717, 1.18, 5.332], [4.692, 4.104, 10.179], [3.995, 2.358, 6.4], [5.842, 6.102, 6.439], [2.51, 2.918, 6.008], [4.596, 0.791, 8.783], [4.271, 0.934, 10.339], [0.59, 2.769, 7.754], [10.373, 3.712, 5.457], [1.974, 9.519, 11.285], [10.183, 8.895, 5.108], [9.756, 5.001, 14.115], [7.605, 0.745, 13.945], [4.661, 5.154, 12.835], [9.795, 4.327, 21.854], [6.389, 5.767, 17.99], [6.308, 8.1, 15.769], [7.99, 5.729, 20.018], [1.046, 0.192, 22.147], [6.295, 8.101, 23.244], [2.791, 2.854, 23.246], [6.295, 9.574, 21.855], [1.274, 3.035, 19.809], [9.995, 1.913, 19.558], [6.294, 1.602, 21.661], [2.655, 8.302, 17.881], [4.617, 0.436, 19.909], [4.543, 1.557, 23.619], [1.045, 1.562, 23.619], [4.579, 2.979, 19.762], [6.315, 1.788, 19.518], [9.794, 2.856, 23.246], [2.796, 9.577, 21.86], [9.758, 7.054, 19.566], [6.292, 2.853, 23.246], [8.009, 8.233, 19.793], [1.045, 6.81, 23.62], [9.798, 8.105, 23.248], [4.427, 9.562, 18.137], [2.795, 1.605, 21.661], [9.729, 8.478, 17.972], [4.544, 0.19, 22.146], [4.542, 5.439, 22.139], [8.027, 9.696, 18.357], [6.298, 6.851, 21.657], [4.512, 5.742, 19.941], [8.04, 1.558, 23.617], [1.051, 9.598, 18.324], [5.077, 6.557, 15.056], [2.912, 1.798, 19.504], [8.046, 6.808, 23.613], [1.044, 5.444, 22.143], [6.271, 7.09, 19.56], [1.041, 4.004, 23.673], [9.815, 5.531, 18.192], [6.363, 0.515, 17.91], [2.757, 0.325, 18.073], [4.543, 3.999, 23.667], [8.015, 4.513, 18.265], [1.007, 5.721, 20.063], [9.801, 1.607, 21.662], [2.795, 8.103, 23.246], [4.475, 8.208, 19.632], [9.431, 1.849, 15.107], [6.332, 8.433, 17.919], [7.989, 0.461, 20.003], [8.043, 4.0, 23.668], [1.002, 8.19, 19.798], [9.797, 9.577, 21.859], [9.716, 0.605, 18.035], [1.027, 0.442, 19.958], [6.294, 4.324, 21.854], [2.705, 6.994, 19.525], [7.923, 9.54, 16.202], [4.546, 6.806, 23.613], [2.793, 6.854, 21.659], [9.805, 6.856, 21.66], [0.071, 3.003, 17.723], [8.043, 5.439, 22.142], [6.347, 3.112, 17.871], [2.791, 4.327, 21.858], [8.044, 0.189, 22.146], [4.547, 9.247, 23.671], [8.043, 9.249, 23.672], [1.047, 9.253, 23.676], [0.409, 1.599, 16.292], [0.714, 10.061, 16.291], [6.603, 4.368, 14.465], [5.114, 1.69, 15.468], [3.509, 2.543, 15.712], [8.236, 9.491, 12.325], [7.054, 1.983, 15.858], [4.476, 8.939, 16.174], [4.105, 4.284, 15.422], [2.713, 7.527, 15.293], [0.734, 7.302, 16.045], [2.505, 5.512, 18.04], [0.95, 4.501, 18.554], [1.894, 2.096, 15.184], [8.236, 2.972, 19.54], [4.51, 4.433, 18.065], [9.371, 1.264, 13.349], [9.665, 7.44, 13.177], [3.164, 2.798, 17.6], [7.983, 6.882, 15.6], [9.734, 8.525, 15.522], [8.217, 5.142, 15.014], [2.104, 8.997, 13.942]]}, "run_times": ["melt and quench of 2 cells with the learned potential PET-MAD, 64 runs (166 atoms): 2,570 to 5,156 s each on 4 vCPUs (AMD EPYC, Intel Xeon).", "r²SCAN relaxation, 128 runs (166 atoms): 388 to 4,850 s each on 16 vCPUs (AMD EPYC, Intel Xeon).", "HSE06 single point, 4 runs (166 atoms): 879 to 1,239 s each on 16 vCPUs (AMD EPYC, Intel Xeon)."]}